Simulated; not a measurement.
{"formula": "GeO2", "space_group": "P3_121", "property": "relaxed structure and ground state", "method": {"name": "r²SCAN", "program": "VASP 6.6.1", "in_general": "The crystal is relaxed with density functional theory in VASP, a plane-wave PAW code, using r²SCAN, a meta-GGA functional, with spin. DFT starts from a learned potential's guess (PET-MAD or PET-OMat) where that lies near the starting structure, and from the starting structure too where the guess goes far. A few collinear magnetic orders are tried wherever a moment survives, and the relaxation keeps the starting symmetry unless such an order lowers it. All this is at 0 K, for perfectly ordered crystals, without zero-point energy, spin–orbit coupling, a Hubbard U or long-range dispersion forces. VASP gives the energies, forces and stresses, and our own optimiser moves the atoms and the cell, with the stress corrected for the finite cutoff."}, "values": {"volume_Å3_per_atom": 13.6, "density_g_per_cm3": 4.26, "formation_energy_eV_per_atom": -1.735, "cohesive_energy_eV_per_atom": 4.89, "band_gap_eV": 4.08, "least_direct_gap_eV": 4.13, "magnetic_order": "none"}, "structure": {"cell": {"a": 4.989, "c": 5.678}, "sites": [["Ge", "3a", 0.4497, 0, "1/3"], ["O", "6c", 0.09, 0.6951, 0.4219]], "relaxed_in": "r²SCAN", "starting_structure": "a measured one from the Crystallography Open Database", "before_relaxation": {"space_group": "P3_121", "cell": {"a": 4.989, "c": 5.653}, "sites": [["Ge", "3a", 0.4512, 0, "1/3"], ["O", "6c", 0.0952, 0.6978, 0.4238]]}}, "measured": ["Measured at 298 K: a = 4.989 Å and c = 5.653 Å (Lignie et al., Journal of Applied Crystallography, 2012; COD 2300365). The relaxed volume is 0.4% larger. In the measured cell, the relaxed fractional coordinates put every atom within 0.03 Å of its measured place."], "notes_on_the_results": {"notes": ["Relaxed GeO₂: space group P3_121, 9 atoms in the primitive cell, 13.60 Å³ per atom, 4.26 g/cm³", "Neighbours: Ge has 4 O (2 at 1.75 and 2 at 1.76 Å) [GeO₄ tetrahedron, angles 106 to 113°]. O has 2 Ge at 1.75 and 1.76 Å (129° apart). The shortest Ge–Ge distance is 3.16 Å.", "Formation energy: −1.735 eV per atom, from Ge (space group Fd-3m) and O₂ molecules.", "Cohesive energy: 4.89 eV per atom, from free atoms. The elements' own are Ge 3.87, O 2.81. These all leave out spin–orbit coupling, which usually lowers a free atom's energy more than a bound one's, and so would probably lower the crystal's cohesive energy by up to about 0.04 eV per atom.", "Magnetism: no moments survive from a start with parallel spins.", "Band gap (r²SCAN): 4.08 eV, indirect, from K to Γ. The least direct gap is 4.13 eV, at Γ."]}, "run_times": {"this_calculation": ["VASP, r²SCAN single point, 2 runs (9 atoms): 74 s (4×4×4 k-mesh, spin-polarised, light settings) and 82 s (180 k-points) on 4 vCPUs (AMD EPYC).", "The learned potential PET-OMat, finite-difference Hessian to precondition DFT's relaxation (9 atoms): 10 s on 4 vCPUs (AMD EPYC).", "VASP, r²SCAN relaxation (9 atoms, 4×4×4 k-mesh, 3 steps): 2.2 min on 4 vCPUs (AMD EPYC).", "VASP, r²SCAN single point with band energies, 2 runs (9 atoms, 100 k-points): 76 s (bands at 7 k-points) and 2.5 min (bands at 82 k-points) on 4 vCPUs (AMD EPYC).", "Together these used 35 vCPU-minutes."]}}